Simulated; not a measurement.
{"formula": "Sr2SnO2Se2", "space_group": "C2/m", "property": "refractive index and optical absorption", "method": {"name": "r²SCAN by independent particles, moved to HSE06's gap, without excitons, local fields, phonons or spin–orbit coupling", "program": "dft", "known_error": "In our tests on 54 crystals with direct gaps over 1.2 eV, it missed the refractive index measured below the gap by 3% on average, while Abbe numbers were about a quarter too high, and absorption near the edge was often only half the measured."}, "notes": ["The onsets share the error of HSE06's gap. In our tests on 150 semiconductors to which it gave 1 to 4 eV, HSE06 missed the measured gap by 0.3 eV on average, and was up to about 1 eV too narrow in ionic ones.", "Coordinates of k are in the reciprocal axes of the conventional cell.", "The remaining notes are on the crystal's structure and ground state.", "The gap in r²SCAN is typically 20 to 30% too narrow, by our tests."], "values": {"refractive_index_at_long_wavelengths": 2.29, "electronic_permittivity": 5.24, "refractive_index_at_589_nm": 2.42, "refractive_index_at_589_nm_by_polarisation": {"nearly perpendicular to the bc plane": 2.22, "at 10° from c": 2.47, "along b": 2.55}, "birefringence_at_long_wavelengths": 0.252, "birefringence_at_589_nm": 0.334, "abbe_number": 12, "onset_of_direct_absorption_at_1_per_μm_eV": 3.11, "onset_above_band_gap_eV": 0.38, "onset_of_direct_absorption_at_10_per_μm_eV": 3.49, "direct_absorption_at_589_nm_per_μm": 0, "efficiency_of_an_ideal_solar_cell_0.5_μm_thick_by_direct_absorption_percent": 3.7}, "structure": {"cell": {"a": 12.192, "b": 3.949, "c": 7.311, "beta": 121.05}, "sites": [["Sr", "4i", 0.1924, 0, 0.7427], ["Sn", "2a", 0, 0, 0], ["O", "4i", 0.1818, 0, 0.0746], ["Se", "4i", 0.4458, 0, 0.6969]], "relaxed_in": "r²SCAN", "starting_structure": "a calculated one from the Alexandria database"}, "ground_state": {"method": "r²SCAN", "program": "dft", "energy_above_hull_meV_per_atom": 62, "magnetic_order": "none"}, "notes_on_the_results": {"notes": ["Every transition is moved up by 0.51 eV, which makes the least direct gap 2.87 eV, as in HSE06. The band gap in HSE06 is 2.73 eV, and without phonons nothing is absorbed between the two.", "The transition across r²SCAN's least direct gap, at the zone-boundary point k = (0.5, 0.5, 0), is forbidden or nearly so: its Kane energy 2|p|²/m is under 0.01 eV. The first transition at that point whose mean Kane energy is 1 eV or more lies 2.58 eV higher.", "Some polarisation reaches 1 per μm at 2.94 eV, and at 3.32 eV all of them do, a spread of 0.38 eV. The first polarisation lies at 4° from c and the last at 43° from a, 82° apart. In between, the strongest absorption falls back to 0.96 per μm, at 3.03 eV.", "Up to 10 eV, the mean ε₂, smoothed, has peaks of 4.0 at 4.0 eV and 13 at 6.6 eV.", "Sunlight (AM1.5G) offers 3.7 mA/cm² above the band gap of 2.73 eV, of which a film 500 nm thick on a mirror, with no reflection at its front, absorbs 1.6 by direct transitions. With only the radiative loss of a perfect absorber with that gap, a film's efficiency would be 3.7%."]}, "run_times": {"this_property": ["HSE06 single point with band energies (7 atoms, 72 k-points, bands at 7 k-points): 16 s on 16 vCPUs (AMD EPYC).", "r²SCAN single point with independent-particle optics, 2 runs (7 atoms, 120 k-points): 14 s (1 k-point for the optics, 23 empty bands) and 4.6 min (40 empty bands) on 4 vCPUs (AMD EPYC).", "Together these used 23 vCPU-minutes."]}}